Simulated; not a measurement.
{"formula": "Cs3BeCl5", "space_group": "I4/mcm", "property": "orbital make-up of the electronic states", "method": {"name": "r²SCAN+rVV10, with Löwdin's projections of the states", "program": "our DFT code", "known_error": "In our tests on 61 crystals, our DFT code and VASP agreed within 0.05 eV on a centre and 1 point on a share nine times in ten, but another choice of orbitals often changes a share by 10 to 60% of itself, and typically moves a centre by 0.1 eV, or by 0.3 for an early metal's d and 0.7 for a metal's p."}, "notes": ["Our DFT code projects the states on free atoms' orbitals, made orthogonal by Löwdin's method, and our own script averages over energy, so counts and shares are approximate.", "A shell's centre is the mean energy of the middle 80% of its filled states, over all its element's atoms, and its marks are the means around their 10% and 90% points. Its count includes its share of the bonds, so a formally empty shell has one too.", "Energies are from the valence-band top, and states are counted down to −17 eV. A shell may have gaps between its marks, so its centre is a mean and needn't be a level. Weight in a distant band can pull a mark far out, and the centre too.", "The shares of the highest filled and the lowest empty state are means over any states that are degenerate with them. Those within 0.3 eV can differ, since a flatter band nearby can outweigh that state.", "The empty d shell of Cs isn't projected on, so the other atoms' shares take in part of that weight.", "These states are calculated without spin–orbit coupling, which would split Cs 5p.", "The remaining notes are on the crystal's structure and ground state.", "The gap of a halide in r²SCAN+rVV10 is typically 25 to 35% too narrow, by our tests."], "caution": "Some of these results are doubtful; see the notes after them.", "structure": {"cell": {"a": 9.078, "c": 13.807}, "sites": [["Cs", "4a", 0, 0, 0.25], ["Cs", "8h", 0.1671, 0.6671, 0], ["Be", "4b", 0, 0.5, 0.25], ["Cl", "4c", 0, 0, 0], ["Cl", "16l", 0.1298, 0.6298, 0.3346]], "relaxed_in": "r²SCAN+rVV10", "starting_structure": "a calculated one from the Alexandria database"}, "values": {"filled_shells": {"Cs 5p": {"electrons_per_atom": 6.0, "centre_eV": -6.02, "lower_mark_eV": -6.2, "upper_mark_eV": -5.6}, "Cl 3p": {"electrons_per_atom": 5.6, "centre_eV": -1.13, "lower_mark_eV": -2.9, "upper_mark_eV": -0.2}}, "shares_within_0.3_eV_of_the_valence_band_top_percent": {"Cl 3p": 95, "the rest": 5}, "shares_within_0.3_eV_of_the_conduction_band_bottom_percent": {"Cl 3p": 1, "the rest": 99}, "shares_of_the_highest_filled_state_percent": {"Cl 3p": 97, "the rest": 3}, "shares_of_the_lowest_empty_state_percent": {"the rest": 100}}, "ground_state": {"method": "r²SCAN+rVV10", "program": "our DFT code", "energy_above_hull_meV_per_atom": 3, "magnetic_order": "none"}, "notes_on_the_results": {"notes": ["The highest energy at which Cs 5p holds most of the states is −5.79 eV, and the next band begins 2.10 eV above that.", "The rest of the states lies in shells that aren't named, such as most elements' outer s, or in no orbital, as between the atoms. At the conduction-band bottom it is so large that the named shells are a poor description. Most metals' empty p shells aren't projected on, so their neighbours' counts and shares take in part of that weight."]}, "run_times": {"this_property": ["Our DFT code, r²SCAN+rVV10 single point with density of states (18 atoms, 4×4×4 k-mesh, 8×8×8 k-mesh for the density of states): 43 s on 16 vCPUs (Intel Xeon)."]}}